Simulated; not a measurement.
{"series": "Guests making the same hops into vacancies of amorphous Ti₄₂C₁₇N₄₁, in which only the guest changes", "guest": "Ga", "host": "amorphous Ti₄₂C₁₇N₄₁", "what": "One Ga atom on a site of Ti, hopping into a vacancy of that site's element beside it. A real glass needn't diffuse by vacancies, which can close up, above all when it's warm.", "method": "Plane-wave PAW DFT in our DFT code, in neutral cells at the host's own lattice, with a Gaussian smearing of 0.1 eV and no vibrational terms. r²SCAN relaxed the atoms to about 0.025 eV/Å, and ran climbing-image elastic bands to 0.06, at the one k-point (¼, ¼, ¼) and without the program's default test that a top has only one unstable direction. Its energies are single points with a search for lower electronic states, on a shifted 2×2×2 mesh, with a smooth cutoff centred on 510 eV, and are extrapolated to no smearing. PBEsol and RPBE have the same structures, scaled to the host's volume in that functional, with no relaxation or search of their own, so a very low barrier can come out negative. They start from r²SCAN's state, or for a foreign guest from V to Ni afresh, with a moment on it.", "search": "The learned potential PET-MAD-S 1.6 tried 24 random vacancies, each with up to three of its nearest like atoms. 22 stayed open at both ends of a hop with a barrier, and each took its easiest such hop. r²SCAN ran 12 of them for the host's own atom, and these are among those that it confirmed. So they aren't a fair sample of all its sites, and probably favour that atom over a guest. A guest starts from that atom's band. The potential also relaxed three bowed paths for it, and r²SCAN ran the lowest that went another way, if that was about as low. Other neighbours' hops, and the vacancy's way back round the guest, weren't tried.", "definitions": "The substitution energy is that of exchanging a host atom for the guest, with both elements as reservoirs. It and the binding count from any lower state to which the host relaxed once its atom was put back (host_settled_by_eV). A vacancy's formation energy is against its own element too. The binding is positive where the guest makes the vacancy cheaper to form. The barrier is the path's top over its start. The activation over the host's own atom is the guest's barrier, less that atom's on the same hop and less the binding. An element's reference is its crystal, relaxed in each functional: orthorhombic (α) Ga; hexagonal close-packed Ti. A rate is (kT/h) exp(−barrier/kT), with that prefactor assumed, for a guest that is already at the start. It ignores the hop back, and so is no rate of diffusion. Neighbours lie within 0.45 Å of the sum of the two covalent radii. Charges and volumes are Bader's, and are null where the program warned of unstable basins at or beside the guest, and for Be, whose charges proved erratic. Moments are Hirshfeld's, and in a host that is otherwise no magnet a small one on the cell alone may be an artefact. atoms_near lists those within 3.6 Å of the guest, by their x, y and z from it in Å. band is at the one k-point, and gives each image's distance of the guest from its start in Å, and its energy in eV. Of the other bands, an unfinished one was usually stopped as too high, so its top is no saddle, and one to no well ends under 0.05 eV below its top. band's_warnings are the program's own codes. estimated_change_at_a_relaxed_volume_eV comes from the pressures and the bulk modulus, and isn't included in any value.", "lab_check": "This sort of host hasn't been checked. In metallic glasses, changes between guests in the main method's mean activation over the host's own atom missed those in measured activation energies of diffusion by 105% of their size.", "known_errors": "Sites differ, and one guest's barriers in one host scatter by a median 60% of their mean. A missed path leaves a barrier too high. Twice as many bowed paths from another seed moved 48 barriers by a mean of 0.000 eV (0.0% of their mean size). Going from the one k-point to the mesh moved 1309 barriers of voids and vacancies by a mean of 0.05 eV (5% of their mean size), and a 3×3×3 mesh then moved 16 voids' barriers by a mean of 0.02 eV (1% of their mean size). VASP's r²SCAN, on the same structures, differed from 23 barriers by a mean of 0.005 eV (0.5% of their mean size). The test of a top's order left 13 voids' barriers unchanged, 12 of them in metallic glasses. Three more, in trial cells of nitrides, gave no comparison, as the repeat found a lower start. No larger cell was tried.", "the_host": {"cells": "3 periodic cells with no surface, chosen from four or five for a low energy and no strong Bragg peak, though so small a cell can be partly ordered or demixed. Learned potentials quenched them from the melt (NEP89, under 1 GPa, at about 100 K/ps; PET-MAD-S 1.6 at about 800 K/ps), with springs to keep hot anions from pairing. The learned PET-MAD-S 1.6 annealed each briefly and kept whichever of 380 or more local disturbances, swaps of unlike atoms among them, lowered it, and r²SCAN relaxed it to about zero stress. Such a glass can still settle further, and a deposited film can be more porous, less pure or crystalline.", "atoms_in_a_cell": {"C": 20, "N": 50, "Ti": 50}, "in_r²SCAN_without_spin": {"density_g_cm3": 4.28, "one_cell's_rough_bulk_modulus_GPa": 150, "states_at_the_Fermi_level_per_eV_and_atom": 0.25, "mean_Bader_charges_e": {"C": -0.75, "N": -1.59, "Ti": 1.89}}}, "over_the_hops": {"on_Ti_sites": {"substitution_energy_eV": {"count": 4, "mean": {"r²SCAN": 3.81, "PBEsol": 3.83, "RPBE": 3.62}, "r²SCAN's_range": [3.69, 3.88], "r²SCAN's_standard_error": 0.04, "methods'_agreement_beyond_0.05_eV": {"on_each_member's_sign": {"agree": 4, "disagree": 0}, "on_each_pair's_order": {"agree": 2, "disagree": 1, "too_close_to_tell": 3}}}, "binding_to_the_vacancy_eV": {"count": 3, "mean": {"r²SCAN": 0.32, "PBEsol": 0.32, "RPBE": 0.3}, "r²SCAN's_range": [0.09, 0.47], "r²SCAN's_standard_error": 0.12, "methods'_agreement_beyond_0.05_eV": {"on_each_member's_sign": {"agree": 3, "disagree": 0}, "on_each_pair's_order": {"agree": 3, "disagree": 0}}}, "barrier_eV": {"count": 4, "mean": {"r²SCAN": 0.66, "PBEsol": 0.65, "RPBE": 0.53}, "r²SCAN's_range": [0.31, 1.08], "r²SCAN's_standard_error": 0.2, "methods'_agreement_beyond_0.05_eV": {"on_each_member's_sign": {"agree": 4, "disagree": 0}, "on_each_pair's_order": {"agree": 5, "disagree": 0, "too_close_to_tell": 1}}}, "activation_over_the_host's_own_atom_eV": {"count": 3, "mean": {"PBEsol": -1.13, "RPBE": -1.19}, "r²SCAN's_range": [-1.86, -0.62], "r²SCAN's_standard_error": 0.37, "methods'_agreement_beyond_0.05_eV": {"on_each_member's_sign": {"agree": 3, "disagree": 0}, "on_each_pair's_order": {"agree": 3, "disagree": 0}}}}}, "hops": [{"hop": 1, "cell": 1, "between_sites_of": "Ti", "doubts": ["Some of these results are doubtful; see the notes after them."], "barrier_eV": {"r²SCAN": 0.31, "PBEsol": 0.21, "RPBE": 0.29}, "end_over_start_eV": {"r²SCAN": 0.28, "PBEsol": 0.12, "RPBE": 0.23}, "substitution_energy_eV": {"r²SCAN": 3.86, "PBEsol": 3.9, "RPBE": 3.64}, "binding_to_the_vacancy_eV": {"r²SCAN": 0.47, "PBEsol": 0.48, "RPBE": 0.45}, "activation_over_the_host's_own_atom_eV": {"r²SCAN": -1.86, "PBEsol": -1.91, "RPBE": -1.73}, "barrier_of_the_host's_own_atom_eV": {"r²SCAN": 1.7, "PBEsol": 1.65, "RPBE": 1.57}, "vacancy's_formation_energy_with_no_guest_eV": {"r²SCAN": 4.59, "PBEsol": 5.22, "RPBE": 3.99}, "log10_of_the_hop's_rate_per_s": {"100 °C": {"r²SCAN": 8.7, "PBEsol": 10.0, "RPBE": 9.0, "spread": 1.3}, "400 °C": {"r²SCAN": 10.8, "PBEsol": 11.6, "RPBE": 11.0, "spread": 0.8}}, "in_r²SCAN": {"with_no_vacancy": {"distance_from_the_site_Å": 0.2, "neighbours": {"C": {"count": 1, "shortest_Å": 2.13, "mean_Å": 2.13}, "N": {"count": 3, "shortest_Å": 1.96, "mean_Å": 2.0}, "Ti": {"count": 5, "shortest_Å": 2.65, "mean_Å": 2.81}}, "charge_e": 1.55, "volume_Å³": 9.6, "moment_μB": 0.0}, "at_the_start": {"neighbours": {"C": {"count": 1, "shortest_Å": 2.02, "mean_Å": 2.02}, "N": {"count": 3, "shortest_Å": 1.86, "mean_Å": 1.96}, "Ti": {"count": 4, "shortest_Å": 2.78, "mean_Å": 2.9}}, "charge_e": 1.58, "volume_Å³": 10.0, "moment_μB": 0.0, "cell's_moment_μB": 0.5, "atoms_near": "N -0.84 1.20 1.14; N 1.89 0.51 -0.13; C 0.46 -1.56 1.21; N -1.49 0.42 -1.35; Ti 2.51 -1.14 0.39; Ti -2.39 1.57 -0.05; Ti -0.64 -0.52 -2.78; N -0.58 -2.36 -1.72; Ti 0.18 -3.03 -0.12; N 1.01 0.35 -2.89; Ti -0.34 3.03 1.28; Ti 2.54 2.19 0.20; Ti -1.27 -2.07 2.35; N 1.24 3.02 -1.26; N -2.87 -0.74 1.91; Ti -1.91 1.19 2.80"}, "at_the_top": {"neighbours": {"C": {"count": 1, "shortest_Å": 1.9, "mean_Å": 1.9}, "N": {"count": 2, "shortest_Å": 1.81, "mean_Å": 1.85}, "Ti": {"count": 4, "shortest_Å": 2.69, "mean_Å": 2.95}}, "charge_e": 1.56, "volume_Å³": 10.4, "moment_μB": 0.0, "atoms_near": "N -1.57 0.88 -0.15; N 1.48 0.17 -1.18; C -0.07 -1.90 0.14; N 0.79 2.29 0.72; Ti 2.02 -1.56 -0.83; C -0.78 0.31 2.74; Ti 1.92 1.96 -1.00; Ti -1.10 2.75 0.06; N 2.51 -1.34 1.27; Ti -2.66 0.86 1.57; Ti -1.88 -2.38 1.23; Ti 1.07 -2.80 1.67; C 0.12 -0.25 3.50; Ti -0.50 -3.27 -1.28; Ti -3.06 1.22 -1.32"}, "moving_most_across_the_top": "the guest", "at_the_end": {"neighbours": {"C": {"count": 2, "shortest_Å": 1.99, "mean_Å": 2.15}, "N": {"count": 3, "shortest_Å": 1.87, "mean_Å": 2.07}, "Ti": {"count": 5, "shortest_Å": 2.73, "mean_Å": 2.98}}, "charge_e": 1.59, "volume_Å³": 9.4, "moment_μB": 0.0}, "jump_Å": 1.79, "neighbours_left_behind": 4, "other_atoms_that_moved_over_1_Å": [], "band": [[0.0, 0.0], [0.1, 0.06], [0.4, 0.2], [0.7, 0.24], [1.1, 0.26], [1.4, 0.29], [1.8, 0.26]], "moved_with_spin": false, "rise_in_the_cell's_pressure_from_start_to_top_GPa": -0.02, "estimated_change_at_a_relaxed_volume_eV": {"barrier": 0.0}}, "notes_on_the_results": {"doubts": ["The end lies under 0.05 eV below the top, on the band or in the single points, so the guest may fall straight back."]}}, {"hop": 2, "cell": 2, "between_sites_of": "Ti", "barrier_eV": {"r²SCAN": 0.93, "PBEsol": 0.95, "RPBE": 0.51}, "end_over_start_eV": {"r²SCAN": 0.86, "PBEsol": 0.83, "RPBE": 0.46}, "substitution_energy_eV": {"r²SCAN": 3.69, "PBEsol": 3.65, "RPBE": 3.57}, "binding_to_the_vacancy_eV": {"r²SCAN": 0.09, "PBEsol": 0.07, "RPBE": 0.07}, "activation_over_the_host's_own_atom_eV": {"PBEsol": -0.95, "RPBE": -1.24}, "barrier_of_the_host's_own_atom_eV": {"PBEsol": 1.84, "RPBE": 1.67}, "vacancy's_formation_energy_with_no_guest_eV": {"r²SCAN": 3.32, "PBEsol": 3.8, "RPBE": 2.87}, "log10_of_the_hop's_rate_per_s": {"100 °C": {"r²SCAN": 0.3, "PBEsol": 0.1, "RPBE": 6.0, "spread": 5.9}, "400 °C": {"r²SCAN": 6.2, "PBEsol": 6.0, "RPBE": 9.3, "spread": 3.3}}, "in_r²SCAN": {"with_no_vacancy": {"distance_from_the_site_Å": 0.1, "neighbours": {"C": {"count": 1, "shortest_Å": 2.04, "mean_Å": 2.04}, "N": {"count": 4, "shortest_Å": 1.92, "mean_Å": 2.03}, "Ti": {"count": 7, "shortest_Å": 2.73, "mean_Å": 3.04}}, "charge_e": 1.66, "volume_Å³": 8.3, "moment_μB": 0.0, "cell's_moment_μB": 0.4}, "at_the_start": {"neighbours": {"C": {"count": 1, "shortest_Å": 1.97, "mean_Å": 1.97}, "N": {"count": 4, "shortest_Å": 1.91, "mean_Å": 2.04}, "Ti": {"count": 6, "shortest_Å": 2.76, "mean_Å": 3.05}}, "charge_e": 1.73, "volume_Å³": 8.4, "moment_μB": 0.0, "atoms_near": "N 1.58 -0.37 1.01; N -0.86 -1.46 -0.96; C -1.27 1.39 -0.59; N 1.08 0.67 -1.68; N -1.40 -0.43 1.65; Ti -0.53 0.62 -2.64; Ti 0.56 -1.54 2.49; Ti -2.42 -1.72 0.33; N 1.14 2.82 0.03; Ti -2.74 0.88 1.29; N 1.78 -2.24 -1.34; Ti 3.01 -1.13 -0.25; Ti 2.47 1.85 -0.94; C -2.18 2.32 -0.83; N -0.40 -3.08 1.13; Ti 0.01 -3.29 -0.85; Ti -0.62 3.31 0.63; Ti 2.73 0.64 2.20"}, "at_the_top": {"neighbours": {"N": {"count": 4, "shortest_Å": 1.95, "mean_Å": 2.05}, "Ti": {"count": 4, "shortest_Å": 2.89, "mean_Å": 2.95}}, "charge_e": 1.62, "volume_Å³": 9.8, "moment_μB": 0.0, "atoms_near": "N -0.11 -0.98 1.68; N -1.49 -1.26 -0.36; N 1.58 -1.21 -0.55; N -1.65 1.46 0.21; N 1.01 1.74 -1.66; N 1.96 1.17 1.38; Ti 0.71 -2.72 0.63; Ti -0.50 2.67 -1.08; C -0.63 -0.54 2.84; Ti -2.93 -0.06 -0.64; Ti 2.96 -0.27 0.38; C -1.85 0.15 -2.69; Ti -2.26 -1.81 1.61; Ti 2.26 2.52 -0.15; N 0.28 3.36 0.50; Ti -2.41 1.19 2.09; C -0.51 0.78 3.35; C -2.07 1.41 -2.57"}, "moving_most_across_the_top": "N, 4.7 Å from the guest", "at_the_end": {"neighbours": {"N": {"count": 4, "shortest_Å": 1.93, "mean_Å": 2.01}, "Ti": {"count": 5, "shortest_Å": 2.88, "mean_Å": 3.03}}, "charge_e": 1.64, "volume_Å³": 9.8, "moment_μB": 0.0}, "jump_Å": 2.03, "neighbours_left_behind": 7, "other_atoms_that_moved_over_1_Å": [], "band": [[0.0, 0.0], [0.1, 0.07], [0.1, 0.41], [0.1, 0.5], [0.7, 0.77], [1.6, 0.74], [1.7, 0.8], [2.1, 0.78], [1.8, 0.88], [2.0, 0.92], [2.0, 0.84]], "moved_with_spin": false, "rise_in_the_cell's_pressure_from_start_to_top_GPa": 1.35, "estimated_change_at_a_relaxed_volume_eV": {"barrier": -0.07}}}, {"hop": 3, "cell": 2, "between_sites_of": "Ti", "no_binding": "The guest's places with and without the vacancy are 1.4 Å apart, so the difference between two sites might count as binding.", "doubts": ["At the start, the guest lies over 1 Å from its place in the hop of the host's own atom."], "barrier_eV": {"r²SCAN": 0.33, "PBEsol": 0.38, "RPBE": 0.32}, "end_over_start_eV": {"r²SCAN": 0.15, "PBEsol": 0.21, "RPBE": 0.25}, "substitution_energy_eV": {"r²SCAN": 3.8, "PBEsol": 3.91, "RPBE": 3.61}, "barrier_of_the_host's_own_atom_eV": {"r²SCAN": 0.81, "PBEsol": 0.87, "RPBE": 0.83}, "vacancy's_formation_energy_with_no_guest_eV": {"r²SCAN": 4.2, "PBEsol": 4.57, "RPBE": 3.5}, "log10_of_the_hop's_rate_per_s": {"100 °C": {"r²SCAN": 8.4, "PBEsol": 7.8, "RPBE": 8.6, "spread": 0.8}, "400 °C": {"r²SCAN": 10.6, "PBEsol": 10.3, "RPBE": 10.7, "spread": 0.4}}, "in_r²SCAN": {"with_no_vacancy": {"distance_from_the_site_Å": 0.3, "neighbours": {"C": {"count": 1, "shortest_Å": 2.09, "mean_Å": 2.09}, "N": {"count": 3, "shortest_Å": 1.91, "mean_Å": 1.98}, "Ti": {"count": 7, "shortest_Å": 2.66, "mean_Å": 2.86}}, "charge_e": 1.34, "volume_Å³": 9.3, "moment_μB": 0.0}, "at_the_start": {"neighbours": {"C": {"count": 1, "shortest_Å": 2.05, "mean_Å": 2.05}, "N": {"count": 3, "shortest_Å": 1.96, "mean_Å": 2.04}, "Ti": {"count": 5, "shortest_Å": 2.68, "mean_Å": 2.93}}, "charge_e": 1.3, "volume_Å³": 11.5, "moment_μB": 0.0}, "at_the_top": {"neighbours": {"C": {"count": 1, "shortest_Å": 2.05, "mean_Å": 2.05}, "N": {"count": 2, "shortest_Å": 1.91, "mean_Å": 1.96}, "Ti": {"count": 5, "shortest_Å": 2.82, "mean_Å": 2.98}}, "charge_e": 1.21, "volume_Å³": 12.8, "moment_μB": 0.0, "atoms_near": "N -0.41 1.44 1.18; N -0.28 -1.36 1.45; C 0.51 -1.27 -1.52; N 1.24 -2.01 -0.79; N 2.53 1.00 0.10; Ti -1.53 0.10 2.37; Ti 1.40 2.25 1.13; Ti 0.26 0.15 -2.91; N -2.72 1.00 -0.50; Ti -0.62 -2.97 0.04; Ti -2.04 2.43 0.70; N -2.48 -2.19 0.70; N 1.66 1.59 -2.67; C 2.07 -0.04 2.85; Ti 0.90 -2.00 2.82; C 2.84 -0.78 2.07"}, "moving_most_across_the_top": "the guest", "at_the_end": {"neighbours": {"C": {"count": 1, "shortest_Å": 2.03, "mean_Å": 2.03}, "N": {"count": 4, "shortest_Å": 1.98, "mean_Å": 2.09}, "Ti": {"count": 4, "shortest_Å": 2.69, "mean_Å": 2.97}}, "charge_e": 1.49, "volume_Å³": 10.7, "moment_μB": 0.0}, "jump_Å": 1.28, "neighbours_left_behind": 3, "other_atoms_that_moved_over_1_Å": [], "band": [[0.0, 0.0], [0.1, 0.03], [0.3, 0.17], [0.5, 0.3], [0.7, 0.34], [0.9, 0.31], [1.2, 0.19], [1.3, 0.16]], "moved_with_spin": false, "rise_in_the_cell's_pressure_from_start_to_top_GPa": -0.02, "estimated_change_at_a_relaxed_volume_eV": {"barrier": 0.0}}}, {"hop": 4, "cell": 3, "between_sites_of": "Ti", "barrier_eV": {"r²SCAN": 1.08, "PBEsol": 1.06, "RPBE": 1.02}, "end_over_start_eV": {"r²SCAN": 0.17, "PBEsol": -0.01, "RPBE": 0.2}, "substitution_energy_eV": {"r²SCAN": 3.88, "PBEsol": 3.86, "RPBE": 3.67}, "binding_to_the_vacancy_eV": {"r²SCAN": 0.4, "PBEsol": 0.42, "RPBE": 0.37}, "activation_over_the_host's_own_atom_eV": {"r²SCAN": -0.62, "PBEsol": -0.51, "RPBE": -0.59}, "barrier_of_the_host's_own_atom_eV": {"r²SCAN": 1.29, "RPBE": 1.25}, "vacancy's_formation_energy_with_no_guest_eV": {"r²SCAN": 3.02, "PBEsol": 3.43, "RPBE": 2.49}, "log10_of_the_hop's_rate_per_s": {"100 °C": {"r²SCAN": -1.7, "PBEsol": -1.4, "RPBE": -0.9, "spread": 0.8}, "400 °C": {"r²SCAN": 5.1, "PBEsol": 5.2, "RPBE": 5.5, "spread": 0.4}}, "in_r²SCAN": {"with_no_vacancy": {"distance_from_the_site_Å": 0.3, "neighbours": {"C": {"count": 2, "shortest_Å": 1.97, "mean_Å": 2.02}, "N": {"count": 2, "shortest_Å": 1.85, "mean_Å": 1.93}, "Ti": {"count": 6, "shortest_Å": 2.77, "mean_Å": 2.98}}, "charge_e": 1.5, "volume_Å³": 9.4, "moment_μB": 0.0, "cell's_moment_μB": 0.7}, "at_the_start": {"neighbours": {"C": {"count": 2, "shortest_Å": 1.98, "mean_Å": 1.99}, "N": {"count": 2, "shortest_Å": 1.88, "mean_Å": 1.93}, "Ti": {"count": 6, "shortest_Å": 2.76, "mean_Å": 3.01}}, "charge_e": 1.54, "volume_Å³": 9.3, "moment_μB": 0.0, "atoms_near": "N -1.77 0.57 0.31; N 0.89 1.34 -1.14; C -0.56 -1.76 -0.70; C 1.53 -0.22 1.27; N 2.30 -0.75 0.30; C -0.59 -1.60 -2.08; Ti -0.57 2.58 -0.79; N 0.45 2.41 1.31; Ti -2.68 -1.08 -0.65; Ti 2.22 1.94 0.42; Ti 1.33 -2.66 -0.47; Ti 0.89 0.98 2.79; Ti -2.22 -0.07 2.36"}, "at_the_top": {"neighbours": {"C": {"count": 2, "shortest_Å": 1.99, "mean_Å": 2.02}, "N": {"count": 2, "shortest_Å": 1.8, "mean_Å": 2.02}, "Ti": {"count": 5, "shortest_Å": 2.77, "mean_Å": 3.03}}, "charge_e": 1.59, "volume_Å³": 9.8, "moment_μB": 0.0, "cell's_moment_μB": 0.4, "atoms_near": "N 0.60 1.70 -0.07; C -1.08 -1.59 0.52; C -1.25 -1.34 -0.92; N 1.56 -0.55 1.50; N -2.09 0.96 0.88; N 1.78 -1.52 -1.07; C 0.92 0.00 2.51; Ti 0.71 -2.54 0.82; Ti -1.06 2.64 0.52; Ti -3.01 -0.60 0.40; Ti -1.70 -0.49 -2.65; Ti 0.57 -2.26 -2.20; Ti 3.06 -1.13 0.33; Ti 1.73 2.40 1.51; N 0.20 -0.54 -3.37; N -0.10 2.68 2.38; Ti 1.45 3.05 -1.23"}, "moving_most_across_the_top": "the guest", "at_the_end": {"neighbours": {"N": {"count": 4, "shortest_Å": 1.85, "mean_Å": 2.02}, "Ti": {"count": 4, "shortest_Å": 2.72, "mean_Å": 2.85}}, "charge_e": 1.56, "volume_Å³": 9.4, "moment_μB": 0.0}, "jump_Å": 2.94, "neighbours_left_behind": 9, "other_atoms_that_moved_over_1_Å": [], "band": [[0.0, 0.0], [0.1, 0.16], [0.7, 0.69], [1.3, 1.06], [1.9, 0.68], [2.1, 0.57], [2.1, 0.43], [2.3, 0.4], [2.7, 0.38], [2.9, 0.28], [2.9, 0.2]], "moved_with_spin": false, "rise_in_the_cell's_pressure_from_start_to_top_GPa": 0.2, "estimated_change_at_a_relaxed_volume_eV": {"barrier": 0.0}}}], "run_times": ["r²SCAN relaxations and elastic bands in our DFT code, for a hop into a vacancy, 4 runs (119 atoms): 29 to 48 s each on one H200.", "searches for lower electronic states, and single points in r²SCAN, PBEsol and RPBE, in our DFT code, 7 runs (119 to 120 atoms): 31 to 98 s each on one H200.", "a search for paths on the learned potential PET-MAD-S 1.6, 4 runs (119 atoms): 609 to 777 s each on 4 vCPUs (AMD EPYC).", "r²SCAN relaxations and elastic bands in our DFT code, for a hop into a vacancy, 4 runs (119 atoms): 25 to 128 s each on one H100.", "searches for lower electronic states, and single points in r²SCAN, PBEsol and RPBE, in our DFT code, 8 runs (119 to 120 atoms): 36 to 99 s each on one H100.", "r²SCAN relaxations in our DFT code, of a guest on the host's site, 4 runs (120 atoms): 121 to 234 s each on 8 vCPUs (AMD EPYC, Intel Xeon).", "r²SCAN relaxation of an element's crystal in our DFT code, 2 runs (2 to 4 atoms): 12 to 23 s each on 8 vCPUs (AMD EPYC).", "PBEsol relaxation of an element's crystal in our DFT code, 2 runs (2 to 4 atoms): 8 to 18 s each on 8 vCPUs (AMD EPYC).", "RPBE relaxation of an element's crystal in our DFT code, 2 runs (2 to 4 atoms): 8 to 18 s each on 8 vCPUs (AMD EPYC)."]}